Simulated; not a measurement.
{"formula": "SnO2", "space_group": "P4_2/mnm", "property": "relaxed structure and ground state", "method": {"name": "RPBE", "program": "dft", "in_general": "The crystal is relaxed with density functional theory in a plane-wave PAW code, using RPBE, a GGA functional, with spin. DFT starts from a learned potential's guess (PET-MAD or PET-OMat) where that lies near the starting structure, and from the starting structure too where the guess goes far. A few collinear magnetic orders are tried wherever a moment survives, and the relaxation keeps the starting symmetry unless such an order lowers it. All this is at 0 K, for perfectly ordered crystals, without zero-point energy, spin–orbit coupling, a Hubbard U or long-range dispersion forces."}, "values": {"volume_Å3_per_atom": 12.88, "density_g_per_cm3": 6.48, "formation_energy_eV_per_atom": -1.433, "band_gap_eV": 0.55, "least_direct_gap_eV": 0.55, "magnetic_order": "none"}, "structure": {"cell": {"a": 4.875, "c": 3.251}, "sites": [["Sn", "2a", 0, 0, 0], ["O", "4f", 0.3069, 0.3069, 0]], "relaxed_in": "RPBE", "starting_structure": "a measured one from the Crystallography Open Database", "before_relaxation": {"space_group": "P4_2/mnm", "cell": {"a": 4.737, "c": 3.186}, "sites": [["Sn", "2a", 0, 0, 0], ["O", "4f", 0.3056, 0.3056, 0]]}}, "measured": ["Measured at an unlisted temperature: a = 4.737 Å and c = 3.186 Å (Bolzan et al., Acta Crystallographica B, 1997; COD 2101853). The relaxed volume is 8.1% larger. In the measured cell, the relaxed fractional coordinates put every atom within 0.01 Å of its measured place."], "notes_on_the_results": {"notes": ["Relaxed SnO₂: space group P4_2/mnm, 6 atoms in the primitive cell, 12.88 Å³ per atom, 6.48 g/cm³", "Neighbours: Sn has 6 O (4 at 2.10 and 2 at 2.12 Å) [SnO₆ octahedron, angles 79 to 101°]. O has 3 Sn (2 at 2.10 and 1 at 2.12 Å). The shortest Sn–Sn distance is 3.25 Å.", "Formation energy: −1.433 eV per atom, from grey Sn (space group Fd-3m) and O₂ molecules.", "Magnetism: no moments survive from a start with parallel spins.", "Band gap (RPBE): 0.55 eV, direct, at Γ."]}, "run_times": {"this_calculation": ["RPBE single point, 2 runs (6 atoms): 3 s (175 k-points, spin-polarised) and 3 s (504 k-points) on 4 vCPUs (Intel Xeon).", "RPBE relaxation, 2 runs (6 atoms): 2 s (216 k-points, 2 steps) and 8 s (175 k-points, 6 steps) on 4 vCPUs (Intel Xeon).", "RPBE single point with band energies, 2 runs (6 atoms, 300 k-points): 2 s (bands at 3 k-points) and 5 s (bands at 163 k-points) on 4 vCPUs (Intel Xeon).", "Together these used 92 vCPU-seconds."]}}